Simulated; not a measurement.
{"film": "amorphous Ga₂O₃", "defect": "an added O₂ molecule", "method": "Plane-wave PAW DFT in our DFT code, at the one k-point (¼, ¼, ¼) and at the film's own fixed lattice. r²SCAN found the structures, with the middle of a smooth cutoff at 330 eV in the searches and then at 540 eV. HSE06, DD-PBE0 and HISS are single points at those structures, at 510 eV. DD-PBE0 has 1/ε∞ = 0.307 of exact exchange, by the film's calculated ε∞, and HISS is a double range-separated hybrid. An even number of electrons was relaxed without spin, and then tested for a lower magnetic state in r²SCAN, but not in the hybrids. \"HSE06, relaxed\" is no single point, but has each structure converged again in HSE06. At each charge DFT relaxed starting structures about the site. Where a first round of those gave a form of the wanted sort, with an even number of electrons, a learned potential proposed more. The lowest form of that sort was taken, which needn't be the lowest in the cell. Where hops were searched, it then settled, step by step, into any lower minimum that it reaches with its charge kept, either over less than 0.2 eV or, if that minimum is no hop away, by a way no higher than its lowest hop. The film wasn't annealed about it. The two added O stay bonded: as a molecule at 0, a superoxide at −1 and a peroxide at −2. Unlike other even forms, the molecule was relaxed with spin, as a triplet, and has to keep at least 1.4 of its spin of 2 on its own atoms. Two separate added O may lie lower, and so may the charge −4, as two oxide ions. The first starts lay within about 3.5 Å of the chosen O, and were followed wherever they relaxed to. No dispersion correction was added, which would lower a molecule's energy in the film. Its turning and rattling are treated as harmonic vibrations, which is crude in a wide void. A formation energy has the Fermi level at the same method's conduction edge, counts O from ½O₂ at rest, and has Kumagai and Oba's correction for a charge's images. A level (q/q′) is the Fermi level at which those charges' lowest forms tie. Unless they say otherwise, levels are counted from the same method's conduction edge in the perfect cell, with its atoms at rest, so a positive one is in the band. The valence edge is that cell's highest filled level, and a level under it means that the holes would rather be in the band. Two charges' forms may lie at different places, and what is calculated from both then includes the energy of that move. A site that has no such form, as one that traps nothing, has no value. Two sites that lead to one form count once. Each quantity is over the sites that have it in all the methods shown, if there are at least four, and a method that lacks over a fifth of its sites isn't shown. Any groups are by the metals about the defect's anion, or for a level or a filling about the O that was taken out.", "film's_making": "The film is modelled by 8 cubic, periodic and stoichiometric cells of 180 atoms, with no surface and no hydrogen of their own. A learned potential cooled each from a melt, at 10 K/ps from 1,900 to 700 K, at no pressure. r²SCAN relaxed the cells to zero pressure, though a cube keeps a shear stress of about 1 GPa, and aged them: it put a vacancy (neutral, and +2) or a proton at each O, or a hydride beside each metal atom, relaxed, undid that and relaxed again, and kept any form that was over 0.04 eV lower with no O–O or metal–metal bond. A wider search can still find lower ones. A sputtered or ALD film isn't made so, and its structure may differ.", "known_errors": {"levels": "At 30 sites of ten such defects in three compositions, r²SCAN's search was repeated with up to twice the starts and other random shakes. Of their 55 forms, 51 kept their energy within 0.05 eV. The other four differed by 0.3 to 0.5 eV (20 to 35% of r²SCAN's mean gap), two each way, so a search can miss a lower form. In cells four times as large, relaxed again in r²SCAN at the lower cutoff and with no new search, 55 formation energies moved by 0.13 eV, and 39 levels by 0.12 (root mean squares; both about 9% of that gap). Those of charged added O, of two holes and of two trapped electrons moved by up to 0.5. At the same structures, 16 r²SCAN levels differed in VASP by 0.04 eV, and 47 formation energies by 0.08 (root mean squares; 3 and 6% of that gap). From each method's conduction edge, 27 two-electron levels of added O, and of N, F or Cl in an O's place, lay on average 0.60 eV higher in r²SCAN than in the RPA with G₀W₀'s edge, and 0.42 higher in HSE06 (20 and 14% of G₀W₀'s gap). DD-PBE0's and HISS's differed from the RPA's by 2 and 4% of it (root mean squares)."}, "lab_check": {"levels": "No energy or level of this defect in an amorphous film was compared with a measurement, so those and their trends with composition are unchecked. We found no sound measured energy of a peroxide of In, Ga or Zn. In crystals, the enthalpies of making Li₂O₂, SrO₂ and BaO₂ from their metals' oxides and O₂ were compared with measured ones, at 298 K and with r²SCAN's harmonic modes. HSE06's were too high by 0.29 eV for each added O (a root mean square; 49% of their size), which misses our bar of 0.2 eV, DD-PBE0's by 49%, HISS's by 41% and r²SCAN's by 27%. HSE06's changes between metals were off by 17% of the measured changes, within our bar of 50%. HSE06's gap of amorphous InGaZnO₄ is 21% under measured ones, and DD-PBE0's and HISS's are 8 to 9% over."}, "density_g/cm³": 5.26, "sites": "8 in 8 cells, each an O that was chosen beside its cell's widest void", "of_which_had_their_hops_searched,_and_so_could_settle_lower": 8, "mean_gap_eV": {"r²SCAN": 2.41, "HSE06": 3.57, "DD-PBE0": 4.87, "HISS": 4.62, "HSE06, relaxed": 3.6}, "sites_with_a_form_from_r²SCAN's_search,_by_charge": {"0": 8, "−1": 8, "−2": 8}, "sites_with_both_even_charges,_by_the_stablest_at_the_conduction_edge": {"r²SCAN": {"−2": 8}, "HSE06": {"−2": 8}, "DD-PBE0": {"−2": 8}, "HISS": {"−2": 8}, "HSE06, relaxed": {"−2": 8}}, "the level (0/−2) from the conduction edge, in eV": {"sites": 8, "mean": {"r²SCAN": -0.8, "HSE06": -1.02, "DD-PBE0": -1.55, "HISS": -1.46, "HSE06, relaxed": -1.05}, "standard_deviation": {"r²SCAN": 0.23, "HSE06": 0.26, "DD-PBE0": 0.25, "HISS": 0.25, "HSE06, relaxed": 0.26}, "least": {"r²SCAN": -1.05, "HSE06": -1.31, "DD-PBE0": -1.84, "HISS": -1.75, "HSE06, relaxed": -1.33}, "most": {"r²SCAN": -0.34, "HSE06": -0.48, "DD-PBE0": -1.03, "HISS": -0.94, "HSE06, relaxed": -0.5}}, "the level (0/−1) from the conduction edge, in eV": {"sites": 8, "mean": {"r²SCAN": -0.68, "HSE06": -0.89, "DD-PBE0": -1.42, "HISS": -1.33, "HSE06, relaxed": -0.92}, "standard_deviation": {"r²SCAN": 0.41, "HSE06": 0.43, "DD-PBE0": 0.43, "HISS": 0.42, "HSE06, relaxed": 0.43}, "least": {"r²SCAN": -1.18, "HSE06": -1.45, "DD-PBE0": -2.0, "HISS": -1.94, "HSE06, relaxed": -1.46}, "most": {"r²SCAN": -0.02, "HSE06": -0.16, "DD-PBE0": -0.71, "HISS": -0.66, "HSE06, relaxed": -0.18}}, "the level (−1/−2) from the conduction edge, in eV": {"sites": 8, "mean": {"r²SCAN": -0.92, "HSE06": -1.15, "DD-PBE0": -1.69, "HISS": -1.58, "HSE06, relaxed": -1.17}, "standard_deviation": {"r²SCAN": 0.4, "HSE06": 0.38, "DD-PBE0": 0.38, "HISS": 0.37, "HSE06, relaxed": 0.38}, "least": {"r²SCAN": -1.72, "HSE06": -1.86, "DD-PBE0": -2.38, "HISS": -2.21, "HSE06, relaxed": -1.89}, "most": {"r²SCAN": -0.49, "HSE06": -0.75, "DD-PBE0": -1.29, "HISS": -1.22, "HSE06, relaxed": -0.78}}, "the correlation energy U, which is the second electron's level less the first's, in eV": {"sites": 8, "mean": {"r²SCAN": -0.25, "HSE06": -0.26, "DD-PBE0": -0.26, "HISS": -0.25, "HSE06, relaxed": -0.25}, "standard_deviation": {"r²SCAN": 0.66, "HSE06": 0.62, "DD-PBE0": 0.63, "HISS": 0.62, "HSE06, relaxed": 0.63}, "least": {"r²SCAN": -1.65, "HSE06": -1.51, "DD-PBE0": -1.52, "HISS": -1.44, "HSE06, relaxed": -1.52}, "most": {"r²SCAN": 0.34, "HSE06": 0.37, "DD-PBE0": 0.4, "HISS": 0.48, "HSE06, relaxed": 0.36}}, "the formation energy at charge 0, in eV": {"sites": 8, "mean": {"r²SCAN": 0.53, "HSE06": 0.9, "DD-PBE0": 0.86, "HISS": 0.81, "HSE06, relaxed": 0.89}, "standard_deviation": {"r²SCAN": 0.46, "HSE06": 0.52, "DD-PBE0": 0.52, "HISS": 0.51, "HSE06, relaxed": 0.52}, "least": {"r²SCAN": -0.08, "HSE06": 0.14, "DD-PBE0": 0.13, "HISS": 0.1, "HSE06, relaxed": 0.14}, "most": {"r²SCAN": 1.34, "HSE06": 1.78, "DD-PBE0": 1.73, "HISS": 1.67, "HSE06, relaxed": 1.75}}, "the formation energy at charge −1, in eV": {"sites": 8, "mean": {"r²SCAN": -0.14, "HSE06": 0.0, "DD-PBE0": -0.56, "HISS": -0.52, "HSE06, relaxed": -0.03}, "standard_deviation": {"r²SCAN": 0.53, "HSE06": 0.55, "DD-PBE0": 0.56, "HISS": 0.56, "HSE06, relaxed": 0.55}, "least": {"r²SCAN": -0.71, "HSE06": -0.6, "DD-PBE0": -1.14, "HISS": -1.07, "HSE06, relaxed": -0.64}, "most": {"r²SCAN": 0.64, "HSE06": 0.76, "DD-PBE0": 0.2, "HISS": 0.25, "HSE06, relaxed": 0.74}}, "the formation energy at charge −2, in eV": {"sites": 8, "mean": {"r²SCAN": -1.07, "HSE06": -1.15, "DD-PBE0": -2.25, "HISS": -2.1, "HSE06, relaxed": -1.21}, "standard_deviation": {"r²SCAN": 0.36, "HSE06": 0.37, "DD-PBE0": 0.37, "HISS": 0.36, "HSE06, relaxed": 0.37}, "least": {"r²SCAN": -1.61, "HSE06": -1.71, "DD-PBE0": -2.8, "HISS": -2.65, "HSE06, relaxed": -1.78}, "most": {"r²SCAN": -0.64, "HSE06": -0.68, "DD-PBE0": -1.76, "HISS": -1.61, "HSE06, relaxed": -0.73}}}